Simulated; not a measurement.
{"material": "amorphous Nb₀.₈Ti₀.₂O₂.₄ on 4H-SiC", "family": "amorphous insulators on GaN and silicon carbide", "design": {"channel": "4H-SiC", "host": "Nb", "guest": "Ti", "share": 0.2, "nitrogen": 0}, "what": "one periodic stack of amorphous Nb₀.₈Ti₀.₂O₂.₄ and 4H-SiC(0001), with two interfaces", "formula": "Nb20Ti5C120H24O72Si120", "method": "Quenched from the melt with the learned potential PET-MAD, and partly relaxed in r²SCAN with the channel's inner planes held. The barriers use this stack's line-up, HSE06 edges for the channel, and dielectric-dependent PBE0 edges for the vibrating glass. The channel is two mirrored halves, whose backs are capped with hydrogen and face each other across a gap.", "check_against_measurements": {"summary": "Barriers for holes were compared with 18 photoemission values from three groups, mostly of simple oxides on GaN. A change of insulator within one group's values was 0.63 eV off, against 1.03 eV for predicting no change, but among the metal oxides alone it was hardly better than predicting no change. Barriers for electrons failed the same check (1.6 eV off, no better than no change), and oxynitrides, the interface's own dipole and the other properties are unchecked.", "properties": {"barrier for holes": {"bar": "missed, with an error in a change of 0.63 eV, where 0.5 was allowed and predicting no change gives 1.03", "least_change_taken_as_resolved": "0.65 eV"}}, "failed": {"barrier for electrons": "an error in a change of 1.63 eV, against a bar of 0.50 and 1.60 for predicting no change"}}, "known_limit": "Against 12 measured cases on GaN and SiC, ten of this method's conduction edges were within about 0.8 eV, as often high as low. MgO's was about 3 eV too low, and that of an oxide of Al and Ti 1.5 eV too high. So a change in the barrier for electrons between insulators was no better than predicting none.", "caveats": ["By our own rule, a cell is partly crystallised if its cations' strongest Bragg peak is over half a perfect crystal's. Glassy ones have 0.15 to 0.4 of it, and some lie between.", "The hybrid's gaps of these glasses can miss those of real films by about 2 eV either way. Silica's is 9.9 eV against a measured 8.9 (Afanas'ev and Stesmans, 2000), and MgO's barriers on GaN are 2.3 eV for holes and 0.1 for electrons, against a measured 1.2 and 2.8 (Supardan and colleagues, 2019)."], "quench_ps": 13.8, "partly_crystallised": false, "strongest_bragg_peak_of_the_cations": 0.388, "barriers_ev": {"electrons": -0.113, "holes": 2.27}, "r2scan_gap_at_one_k_point_ev": 2.151, "largest_force_left_ev_angstrom": 0.514, "structure_from_learned_potential": {"lattice_angstrom": [[9.228, 5.328, 0.0], [-9.228, 5.328, 0.0], [0.0, 0.0, 45.481]], "sites_fractional": [["Si", 0.0047, 0.5082, 0.6023], ["Si", 0.1692, 0.8381, 0.6016], ["Si", 0.0014, 0.0019, 0.6027], ["Si", 0.1631, 0.3335, 0.6028], ["Si", 0.3305, 0.6676, 0.6025], ["Si", 0.3385, 0.1686, 0.6035], ["Si", 0.5, 0.4976, 0.6037], ["Si", 0.6665, 0.8368, 0.6034], ["Si", 0.5005, 0.0025, 0.6013], ["Si", 0.6666, 0.3373, 0.6031], ["Si", 0.8384, 0.6726, 0.6037], ["Si", 0.8331, 0.1711, 0.6008], ["C", 0.1688, 0.6718, 0.5876], ["C", 0.3354, 0.003, 0.5881], ["C", 0.1692, 0.1686, 0.5898], ["C", 0.3331, 0.5003, 0.5899], ["C", 0.4998, 0.8341, 0.5889], ["C", 0.5005, 0.3346, 0.5882], ["C", 0.6674, 0.6689, 0.5907], ["C", 0.8343, 0.0025, 0.5889], ["C", 0.6665, 0.17, 0.5883], ["C", 0.8346, 0.5039, 0.5896], ["C", 0.0017, 0.8368, 0.5882], ["C", 0.9999, 0.3374, 0.5883], ["Si", 0.167, 0.6676, 0.5468], ["Si", 0.3336, 0.0006, 0.547], ["Si", 0.1674, 0.167, 0.5477], ["Si", 0.3333, 0.4997, 0.5478], ["Si", 0.4998, 0.8332, 0.5473], ["Si", 0.4998, 0.3334, 0.5473], ["Si", 0.6667, 0.6669, 0.5481], ["Si", 0.8335, 1.0, 0.5473], ["Si", 0.6664, 0.1675, 0.547], ["Si", 0.8334, 0.5008, 0.5477], ["Si", 0.0001, 0.8337, 0.5471], ["Si", 0.0, 0.3342, 0.5471], ["C", 0.1667, 0.5, 0.5335], ["C", 0.3333, 0.8333, 0.5335], ["C", 0.1667, 1.0, 0.5335], ["C", 0.3333, 0.3333, 0.5335], ["C", 0.5, 0.6667, 0.5335], ["C", 0.5, 0.1667, 0.5335], ["C", 0.6667, 0.5, 0.5335], ["C", 0.8333, 0.8333, 0.5335], ["C", 0.6667, 1.0, 0.5335], ["C", 0.8333, 0.3333, 0.5335], ["C", 0.0, 0.6667, 0.5335], ["C", 0.0, 0.1667, 0.5335], ["Si", 0.1667, 0.5, 0.4918], ["Si", 0.3333, 0.8333, 0.4918], ["Si", 0.1667, 1.0, 0.4918], ["Si", 0.3333, 0.3333, 0.4918], ["Si", 0.5, 0.6667, 0.4918], ["Si", 0.5, 0.1667, 0.4918], ["Si", 0.6667, 0.5, 0.4918], ["Si", 0.8333, 0.8333, 0.4918], ["Si", 0.6667, 1.0, 0.4918], ["Si", 0.8333, 0.3333, 0.4918], ["Si", 0.0, 0.6667, 0.4918], ["Si", 0.0, 0.1667, 0.4918], ["C", 0.1667, 0.6667, 0.478], ["C", 0.3333, 0.0, 0.478], ["C", 0.1667, 0.1667, 0.478], ["C", 0.3333, 0.5, 0.478], ["C", 0.5, 0.8333, 0.478], ["C", 0.5, 0.3333, 0.478], ["C", 0.6667, 0.6667, 0.478], ["C", 0.8333, 0.0, 0.478], ["C", 0.6667, 0.1667, 0.478], ["C", 0.8333, 0.5, 0.478], ["C", 0.0, 0.8333, 0.478], ["C", 0.0, 0.3333, 0.478], ["Si", 0.1667, 0.6667, 0.4364], ["Si", 0.3333, 0.0, 0.4364], ["Si", 0.1667, 0.1667, 0.4364], ["Si", 0.3333, 0.5, 0.4364], ["Si", 0.5, 0.8333, 0.4364], ["Si", 0.5, 0.3333, 0.4364], ["Si", 0.6667, 0.6667, 0.4364], ["Si", 0.8333, 0.0, 0.4364], ["Si", 0.6667, 0.1667, 0.4364], ["Si", 0.8333, 0.5, 0.4364], ["Si", 0.0, 0.8333, 0.4364], ["Si", 0.0, 0.3333, 0.4364], ["C", 1.0, 0.5, 0.4227], ["C", 0.1667, 0.8333, 0.4227], ["C", 0.0, 0.0, 0.4227], ["C", 0.1667, 0.3333, 0.4227], ["C", 0.3333, 0.6667, 0.4227], ["C", 0.3333, 0.1667, 0.4227], ["C", 0.5, 0.5, 0.4227], ["C", 0.6667, 0.8333, 0.4227], ["C", 0.5, 1.0, 0.4227], ["C", 0.6667, 0.3333, 0.4227], ["C", 0.8333, 0.6667, 0.4227], ["C", 0.8333, 0.1667, 0.4227], ["Si", 1.0, 0.5, 0.3811], ["Si", 0.1667, 0.8333, 0.3811], ["Si", 0.0, 0.0, 0.3811], ["Si", 0.1667, 0.3333, 0.3811], ["Si", 0.3333, 0.6667, 0.3811], ["Si", 0.3333, 0.1667, 0.3811], ["Si", 0.5, 0.5, 0.3811], ["Si", 0.6667, 0.8333, 0.3811], ["Si", 0.5, 1.0, 0.3811], ["Si", 0.6667, 0.3333, 0.3811], ["Si", 0.8333, 0.6667, 0.3811], ["Si", 0.8333, 0.1667, 0.3811], ["C", 0.1667, 0.6667, 0.3672], ["C", 0.3333, 0.0, 0.3672], ["C", 0.1667, 0.1667, 0.3672], ["C", 0.3333, 0.5, 0.3672], ["C", 0.5, 0.8333, 0.3672], ["C", 0.5, 0.3333, 0.3672], ["C", 0.6667, 0.6667, 0.3672], ["C", 0.8333, 0.0, 0.3672], ["C", 0.6667, 0.1667, 0.3672], ["C", 0.8333, 0.5, 0.3672], ["C", 0.0, 0.8333, 0.3672], ["C", 0.0, 0.3333, 0.3672], ["H", 0.1667, 0.6667, 0.3437], ["H", 0.3333, 0.0, 0.3437], ["H", 0.1667, 0.1667, 0.3437], ["H", 0.3333, 0.5, 0.3437], ["H", 0.5, 0.8333, 0.3437], ["H", 0.5, 0.3333, 0.3437], ["H", 0.6667, 0.6667, 0.3437], ["H", 0.8333, 0.0, 0.3437], ["H", 0.6667, 0.1667, 0.3437], ["H", 0.8333, 0.5, 0.3437], ["H", 0.0, 0.8333, 0.3437], ["H", 0.0, 0.3333, 0.3437], ["Si", 0.9991, 0.5003, 0.001], ["Si", 0.1644, 0.8325, 0.9997], ["Si", 0.0007, 0.0009, 0.9998], ["Si", 0.1645, 0.3367, 0.9993], ["Si", 0.333, 0.6701, 0.001], ["Si", 0.3339, 0.1719, 0.9997], ["Si", 0.5037, 0.503, 0.0007], ["Si", 0.6667, 0.8298, 0.9988], ["Si", 0.5027, 0.0032, 0.9986], ["Si", 0.6677, 0.3342, 0.0022], ["Si", 0.8329, 0.6685, 0.0003], ["Si", 0.8301, 0.1652, 0.9987], ["C", 0.1662, 0.6681, 0.0145], ["C", 0.3337, 0.0021, 0.0122], ["C", 0.1664, 0.17, 0.0129], ["C", 0.3341, 0.5017, 0.0133], ["C", 0.5018, 0.8357, 0.0128], ["C", 0.5005, 0.3349, 0.0146], ["C", 0.6673, 0.6677, 0.0147], ["C", 0.8323, 0.9995, 0.0125], ["C", 0.6668, 0.167, 0.0142], ["C", 0.8336, 0.5018, 0.0141], ["C", 0.0, 0.8346, 0.0142], ["C", 0.997, 0.3315, 0.0136], ["Si", 0.1665, 0.6671, 0.0556], ["Si", 0.3335, 0.0005, 0.0546], ["Si", 0.1666, 0.1674, 0.055], ["Si", 0.3334, 0.5002, 0.0552], ["Si", 0.5006, 0.834, 0.0549], ["Si", 0.4999, 0.3335, 0.0557], ["Si", 0.6668, 0.6671, 0.0556], ["Si", 0.833, 0.9998, 0.0547], ["Si", 0.6668, 0.1664, 0.0554], ["Si", 0.8335, 0.5005, 0.0556], ["Si", 1.0, 0.8336, 0.0554], ["Si", 0.9992, 0.3325, 0.0551], ["C", 0.1667, 0.5, 0.0691], ["C", 0.3333, 0.8333, 0.0691], ["C", 0.1667, 1.0, 0.0691], ["C", 0.3333, 0.3333, 0.0691], ["C", 0.5, 0.6667, 0.0691], ["C", 0.5, 0.1667, 0.0691], ["C", 0.6667, 0.5, 0.0691], ["C", 0.8333, 0.8333, 0.0691], ["C", 0.6667, 1.0, 0.0691], ["C", 0.8333, 0.3333, 0.0691], ["C", 0.0, 0.6667, 0.0691], ["C", 0.0, 0.1667, 0.0691], ["Si", 0.1667, 0.5, 0.1107], ["Si", 0.3333, 0.8333, 0.1107], ["Si", 0.1667, 1.0, 0.1107], ["Si", 0.3333, 0.3333, 0.1107], ["Si", 0.5, 0.6667, 0.1107], ["Si", 0.5, 0.1667, 0.1107], ["Si", 0.6667, 0.5, 0.1107], ["Si", 0.8333, 0.8333, 0.1107], ["Si", 0.6667, 1.0, 0.1107], ["Si", 0.8333, 0.3333, 0.1107], ["Si", 0.0, 0.6667, 0.1107], ["Si", 0.0, 0.1667, 0.1107], ["C", 0.1667, 0.6667, 0.1246], ["C", 0.3333, 0.0, 0.1246], ["C", 0.1667, 0.1667, 0.1246], ["C", 0.3333, 0.5, 0.1246], ["C", 0.5, 0.8333, 0.1246], ["C", 0.5, 0.3333, 0.1246], ["C", 0.6667, 0.6667, 0.1246], ["C", 0.8333, 0.0, 0.1246], ["C", 0.6667, 0.1667, 0.1246], ["C", 0.8333, 0.5, 0.1246], ["C", 0.0, 0.8333, 0.1246], ["C", 0.0, 0.3333, 0.1246], ["Si", 0.1667, 0.6667, 0.1661], ["Si", 0.3333, 0.0, 0.1661], ["Si", 0.1667, 0.1667, 0.1661], ["Si", 0.3333, 0.5, 0.1661], ["Si", 0.5, 0.8333, 0.1661], ["Si", 0.5, 0.3333, 0.1661], ["Si", 0.6667, 0.6667, 0.1661], ["Si", 0.8333, 0.0, 0.1661], ["Si", 0.6667, 0.1667, 0.1661], ["Si", 0.8333, 0.5, 0.1661], ["Si", 0.0, 0.8333, 0.1661], ["Si", 0.0, 0.3333, 0.1661], ["C", 1.0, 0.5, 0.1798], ["C", 0.1667, 0.8333, 0.1798], ["C", 0.0, 0.0, 0.1798], ["C", 0.1667, 0.3333, 0.1798], ["C", 0.3333, 0.6667, 0.1798], ["C", 0.3333, 0.1667, 0.1798], ["C", 0.5, 0.5, 0.1798], ["C", 0.6667, 0.8333, 0.1798], ["C", 0.5, 1.0, 0.1798], ["C", 0.6667, 0.3333, 0.1798], ["C", 0.8333, 0.6667, 0.1798], ["C", 0.8333, 0.1667, 0.1798], ["Si", 1.0, 0.5, 0.2214], ["Si", 0.1667, 0.8333, 0.2214], ["Si", 0.0, 0.0, 0.2214], ["Si", 0.1667, 0.3333, 0.2214], ["Si", 0.3333, 0.6667, 0.2214], ["Si", 0.3333, 0.1667, 0.2214], ["Si", 0.5, 0.5, 0.2214], ["Si", 0.6667, 0.8333, 0.2214], ["Si", 0.5, 1.0, 0.2214], ["Si", 0.6667, 0.3333, 0.2214], ["Si", 0.8333, 0.6667, 0.2214], ["Si", 0.8333, 0.1667, 0.2214], ["C", 0.1667, 0.6667, 0.2353], ["C", 0.3333, 0.0, 0.2353], ["C", 0.1667, 0.1667, 0.2353], ["C", 0.3333, 0.5, 0.2353], ["C", 0.5, 0.8333, 0.2353], ["C", 0.5, 0.3333, 0.2353], ["C", 0.6667, 0.6667, 0.2353], ["C", 0.8333, 0.0, 0.2353], ["C", 0.6667, 0.1667, 0.2353], ["C", 0.8333, 0.5, 0.2353], ["C", 0.0, 0.8333, 0.2353], ["C", 0.0, 0.3333, 0.2353], ["H", 0.1667, 0.6667, 0.2588], ["H", 0.3333, 0.0, 0.2588], ["H", 0.1667, 0.1667, 0.2588], ["H", 0.3333, 0.5, 0.2588], ["H", 0.5, 0.8333, 0.2588], ["H", 0.5, 0.3333, 0.2588], ["H", 0.6667, 0.6667, 0.2588], ["H", 0.8333, 0.0, 0.2588], ["H", 0.6667, 0.1667, 0.2588], ["H", 0.8333, 0.5, 0.2588], ["H", 0.0, 0.8333, 0.2588], ["H", 0.0, 0.3333, 0.2588], ["Nb", 0.848, 0.8781, 0.7395], ["O", 0.0099, 0.5021, 0.9655], ["O", 0.2853, 0.2738, 0.7458], ["O", 0.1265, 0.2349, 0.696], ["O", 0.7263, 0.1391, 0.8438], ["O", 0.4496, 0.0667, 0.8552], ["O", 0.2885, 0.8066, 0.6834], ["O", 0.5478, 0.9857, 0.6912], ["O", 0.0111, 0.0003, 0.9638], ["O", 0.3019, 0.5185, 0.9135], ["Nb", 0.2359, 0.9032, 0.7695], ["O", 0.9545, 0.0786, 0.7498], ["Nb", 0.8681, 0.5703, 0.7163], ["O", 0.6716, 0.1212, 0.7494], ["O", 0.8185, 0.2955, 0.9126], ["O", 0.2358, 0.0692, 0.7944], ["O", 0.8596, 0.7786, 0.9148], ["O", 0.5232, 0.5043, 0.9647], ["O", 0.6075, 0.4836, 0.9157], ["Nb", 0.3545, 0.0003, 0.6691], ["O", 0.4026, 0.799, 0.8756], ["Ti", 0.6753, 0.0062, 0.6612], ["O", 0.5217, 0.0155, 0.9629], ["O", 0.2168, 0.5329, 0.804], ["O", 0.8249, 0.6807, 0.7414], ["Nb", 0.5542, 0.9587, 0.734], ["Nb", 0.315, 0.4308, 0.8183], ["O", 0.9302, 0.4809, 0.7411], ["Nb", 0.993, 0.2458, 0.6702], ["O", 0.6636, 0.3293, 0.9653], ["Nb", 0.0807, 0.497, 0.7731], ["O", 0.083, 0.9364, 0.7536], ["O", 0.6647, 0.8071, 0.9629], ["O", 0.3137, 0.6627, 0.6381], ["O", 0.362, 0.9499, 0.7384], ["O", 0.6051, 0.2635, 0.8069], ["O", 0.1445, 0.2593, 0.8004], ["O", 0.6794, 0.8668, 0.7273], ["O", 0.9993, 0.9951, 0.6391], ["Nb", 0.946, 0.4183, 0.8834], ["O", 0.3795, 0.9612, 0.7996], ["O", 0.8234, 0.1684, 0.6372], ["Nb", 0.1744, 0.617, 0.6694], ["O", 0.1675, 0.4384, 0.7463], ["Nb", 0.1721, 0.5205, 0.9419], ["Ti", 0.2675, 0.3915, 0.7139], ["O", 0.3479, 0.2009, 0.9637], ["O", 0.9199, 0.355, 0.7939], ["O", 0.6647, 0.8572, 0.6395], ["O", 0.3579, 0.1648, 0.6394], ["O", 0.5296, 0.1868, 0.9173], ["O", 0.7633, 0.8342, 0.7814], ["O", 0.3174, 0.6684, 0.9646], ["O", 0.5897, 0.7202, 0.9036], ["Ti", 0.7811, 0.2983, 0.8228], ["O", 0.5821, 0.857, 0.8315], ["O", 0.7023, 0.4601, 0.6936], ["O", 0.1521, 0.8274, 0.9639], ["O", 0.0146, 0.678, 0.6881], ["O", 0.175, 0.8546, 0.6376], ["O", 0.9914, 0.4005, 0.6846], ["O", 0.487, 0.8123, 0.7676], ["Nb", 0.4192, 0.1406, 0.8204], ["O", 0.863, 0.6994, 0.6393], ["O", 0.1603, 0.9844, 0.9107], ["O", 0.5055, 0.0065, 0.6377], ["O", 0.3749, 0.2897, 0.8289], ["Nb", 0.0, 0.8524, 0.6659], ["O", 0.811, 0.1549, 0.9628], ["O", 0.1339, 0.3208, 0.6383], ["Nb", 0.533, 0.361, 0.6689], ["O", 0.1609, 0.3585, 0.9633], ["O", 0.4292, 0.4149, 0.6959], ["Nb", 0.1392, 0.1456, 0.7685], ["Nb", 0.6812, 0.6778, 0.9341], ["O", 0.4702, 0.1789, 0.6881], ["O", 0.8487, 0.4435, 0.8501], ["O", 0.8962, 0.8593, 0.6975], ["Nb", 0.0407, 0.8781, 0.9371], ["O", 0.8313, 0.6749, 0.9646], ["O", 0.1824, 0.9835, 0.6841], ["O", 0.64, 0.0092, 0.9006], ["O", 0.4871, 0.5627, 0.7979], ["Nb", 0.668, 0.1268, 0.9322], ["Ti", 0.4151, 0.6442, 0.8855], ["Nb", 0.5182, 0.3221, 0.9403], ["O", 0.0271, 0.5311, 0.6374], ["Nb", 0.5804, 0.7703, 0.7963], ["O", 0.2648, 0.5444, 0.6932], ["Ti", 0.558, 0.9756, 0.8619], ["O", 0.657, 0.3409, 0.6386], ["O", 0.364, 0.519, 0.8543], ["O", 0.5013, 0.4776, 0.6393], ["O", 0.1316, 0.7019, 0.7732], ["O", 0.0812, 0.5665, 0.9093], ["O", 0.0414, 0.3435, 0.8681], ["O", 0.8285, 0.0762, 0.6859]]}, "structure_after_r2scan": {"lattice_angstrom": [[9.228, 5.328, 0.0], [-9.228, 5.328, 0.0], [0.0, 0.0, 45.481]], "sites_fractional": [["Si", 0.0016, 0.5017, 0.6022], ["Si", 0.1646, 0.8328, 0.6016], ["Si", 0.9979, 0.9973, 0.6029], ["Si", 0.1575, 0.3288, 0.6037], ["Si", 0.331, 0.6665, 0.602], ["Si", 0.3344, 0.1669, 0.6028], ["Si", 0.4983, 0.4959, 0.6033], ["Si", 0.6648, 0.8341, 0.603], ["Si", 0.4984, 0.9996, 0.6024], ["Si", 0.6633, 0.333, 0.6029], ["Si", 0.8343, 0.6679, 0.6034], ["Si", 0.8293, 0.1676, 0.6008], ["C", 0.166, 0.6677, 0.5879], ["C", 0.3322, 0.9996, 0.5889], ["C", 0.1655, 0.1657, 0.5901], ["C", 0.3299, 0.497, 0.5904], ["C", 0.4987, 0.8329, 0.5888], ["C", 0.4981, 0.3322, 0.5881], ["C", 0.6653, 0.6664, 0.5902], ["C", 0.8325, 0.0001, 0.589], ["C", 0.6629, 0.1663, 0.5884], ["C", 0.8326, 0.5, 0.5898], ["C", 0.9987, 0.8328, 0.5883], ["C", 0.9967, 0.3334, 0.5881], ["Si", 0.1664, 0.6668, 0.5469], ["Si", 0.3333, 1.0, 0.5473], ["Si", 0.1666, 0.1665, 0.5478], ["Si", 0.3325, 0.4989, 0.5479], ["Si", 0.4998, 0.8333, 0.5473], ["Si", 0.4995, 0.333, 0.5472], ["Si", 0.6664, 0.6666, 0.5479], ["Si", 0.8333, 0.9997, 0.5473], ["Si", 0.6656, 0.1667, 0.5471], ["Si", 0.8332, 0.5, 0.5477], ["Si", 0.9997, 0.8331, 0.5471], ["Si", 0.9995, 0.3335, 0.547], ["C", 0.1667, 0.5, 0.5335], ["C", 0.3333, 0.8333, 0.5335], ["C", 0.1667, 1.0, 0.5335], ["C", 0.3333, 0.3333, 0.5335], ["C", 0.5, 0.6667, 0.5335], ["C", 0.5, 0.1667, 0.5335], ["C", 0.6667, 0.5, 0.5335], ["C", 0.8333, 0.8333, 0.5335], ["C", 0.6667, 1.0, 0.5335], ["C", 0.8333, 0.3333, 0.5335], ["C", 0.0, 0.6667, 0.5335], ["C", 0.0, 0.1667, 0.5335], ["Si", 0.1667, 0.5, 0.4918], ["Si", 0.3333, 0.8333, 0.4918], ["Si", 0.1667, 1.0, 0.4918], ["Si", 0.3333, 0.3333, 0.4918], ["Si", 0.5, 0.6667, 0.4918], ["Si", 0.5, 0.1667, 0.4918], ["Si", 0.6667, 0.5, 0.4918], ["Si", 0.8333, 0.8333, 0.4918], ["Si", 0.6667, 1.0, 0.4918], ["Si", 0.8333, 0.3333, 0.4918], ["Si", 0.0, 0.6667, 0.4918], ["Si", 0.0, 0.1667, 0.4918], ["C", 0.1667, 0.6667, 0.478], ["C", 0.3333, 0.0, 0.478], ["C", 0.1667, 0.1667, 0.478], ["C", 0.3333, 0.5, 0.478], ["C", 0.5, 0.8333, 0.478], ["C", 0.5, 0.3333, 0.478], ["C", 0.6667, 0.6667, 0.478], ["C", 0.8333, 0.0, 0.478], ["C", 0.6667, 0.1667, 0.478], ["C", 0.8333, 0.5, 0.478], ["C", 0.0, 0.8333, 0.478], ["C", 0.0, 0.3333, 0.478], ["Si", 0.1667, 0.6667, 0.4364], ["Si", 0.3333, 0.0, 0.4364], ["Si", 0.1667, 0.1667, 0.4364], ["Si", 0.3333, 0.5, 0.4364], ["Si", 0.5, 0.8333, 0.4364], ["Si", 0.5, 0.3333, 0.4364], ["Si", 0.6667, 0.6667, 0.4364], ["Si", 0.8333, 0.0, 0.4364], ["Si", 0.6667, 0.1667, 0.4364], ["Si", 0.8333, 0.5, 0.4364], ["Si", 0.0, 0.8333, 0.4364], ["Si", 0.0, 0.3333, 0.4364], ["C", 1.0, 0.5, 0.4227], ["C", 0.1667, 0.8333, 0.4227], ["C", 0.0, 0.0, 0.4227], ["C", 0.1667, 0.3333, 0.4227], ["C", 0.3333, 0.6667, 0.4227], ["C", 0.3333, 0.1667, 0.4227], ["C", 0.5, 0.5, 0.4227], ["C", 0.6667, 0.8333, 0.4227], ["C", 0.5, 1.0, 0.4227], ["C", 0.6667, 0.3333, 0.4227], ["C", 0.8333, 0.6667, 0.4227], ["C", 0.8333, 0.1667, 0.4227], ["Si", 1.0, 0.5, 0.3811], ["Si", 0.1667, 0.8333, 0.3811], ["Si", 0.0, 0.0, 0.3811], ["Si", 0.1667, 0.3333, 0.3811], ["Si", 0.3333, 0.6667, 0.3811], ["Si", 0.3333, 0.1667, 0.3811], ["Si", 0.5, 0.5, 0.3811], ["Si", 0.6667, 0.8333, 0.3811], ["Si", 0.5, 1.0, 0.3811], ["Si", 0.6667, 0.3333, 0.3811], ["Si", 0.8333, 0.6667, 0.3811], ["Si", 0.8333, 0.1667, 0.3811], ["C", 0.1667, 0.6667, 0.3672], ["C", 0.3333, 0.0, 0.3672], ["C", 0.1667, 0.1667, 0.3672], ["C", 0.3333, 0.5, 0.3672], ["C", 0.5, 0.8333, 0.3672], ["C", 0.5, 0.3333, 0.3672], ["C", 0.6667, 0.6667, 0.3672], ["C", 0.8333, 0.0, 0.3672], ["C", 0.6667, 0.1667, 0.3672], ["C", 0.8333, 0.5, 0.3672], ["C", 0.0, 0.8333, 0.3672], ["C", 0.0, 0.3333, 0.3672], ["H", 0.1667, 0.6667, 0.3437], ["H", 0.3333, 0.0, 0.3437], ["H", 0.1667, 0.1667, 0.3437], ["H", 0.3333, 0.5, 0.3437], ["H", 0.5, 0.8333, 0.3437], ["H", 0.5, 0.3333, 0.3437], ["H", 0.6667, 0.6667, 0.3437], ["H", 0.8333, 0.0, 0.3437], ["H", 0.6667, 0.1667, 0.3437], ["H", 0.8333, 0.5, 0.3437], ["H", 0.0, 0.8333, 0.3437], ["H", 0.0, 0.3333, 0.3437], ["Si", 0.0021, 0.5006, 1.0], ["Si", 0.1657, 0.833, 0.9996], ["Si", 0.0018, 0.0013, 0.0001], ["Si", 0.1662, 0.3344, 0.9999], ["Si", 0.333, 0.6682, 0.0004], ["Si", 0.3374, 0.1717, 0.9997], ["Si", 0.5056, 0.5018, 0.0005], ["Si", 0.6673, 0.8287, 0.9988], ["Si", 0.5033, 0.0016, 0.9988], ["Si", 0.6697, 0.3346, 0.0026], ["Si", 0.835, 0.6686, 0.0004], ["Si", 0.8304, 0.164, 0.9987], ["C", 0.1673, 0.6681, 0.014], ["C", 0.3351, 0.0015, 0.0122], ["C", 0.1689, 0.1692, 0.0131], ["C", 0.3355, 0.5008, 0.0131], ["C", 0.502, 0.8339, 0.0125], ["C", 0.5023, 0.3347, 0.0148], ["C", 0.6684, 0.667, 0.0146], ["C", 0.8329, 0.9988, 0.0126], ["C", 0.6674, 0.1664, 0.0141], ["C", 0.8367, 0.5021, 0.0138], ["C", 0.0015, 0.8351, 0.0142], ["C", 0.9983, 0.3312, 0.0132], ["Si", 0.1665, 0.667, 0.0553], ["Si", 0.3337, 0.0003, 0.0547], ["Si", 0.1671, 0.1672, 0.0551], ["Si", 0.3338, 0.5001, 0.0551], ["Si", 0.5005, 0.8334, 0.0548], ["Si", 0.5001, 0.3335, 0.0558], ["Si", 0.667, 0.6669, 0.0555], ["Si", 0.833, 0.9995, 0.0548], ["Si", 0.6667, 0.1662, 0.0554], ["Si", 0.8343, 0.5006, 0.0554], ["Si", 0.0001, 0.8335, 0.0554], ["Si", 0.9992, 0.3325, 0.055], ["C", 0.1667, 0.5, 0.0691], ["C", 0.3333, 0.8333, 0.0691], ["C", 0.1667, 1.0, 0.0691], ["C", 0.3333, 0.3333, 0.0691], ["C", 0.5, 0.6667, 0.0691], ["C", 0.5, 0.1667, 0.0691], ["C", 0.6667, 0.5, 0.0691], ["C", 0.8333, 0.8333, 0.0691], ["C", 0.6667, 1.0, 0.0691], ["C", 0.8333, 0.3333, 0.0691], ["C", 0.0, 0.6667, 0.0691], ["C", 0.0, 0.1667, 0.0691], ["Si", 0.1667, 0.5, 0.1107], ["Si", 0.3333, 0.8333, 0.1107], ["Si", 0.1667, 1.0, 0.1107], ["Si", 0.3333, 0.3333, 0.1107], ["Si", 0.5, 0.6667, 0.1107], ["Si", 0.5, 0.1667, 0.1107], ["Si", 0.6667, 0.5, 0.1107], ["Si", 0.8333, 0.8333, 0.1107], ["Si", 0.6667, 1.0, 0.1107], ["Si", 0.8333, 0.3333, 0.1107], ["Si", 0.0, 0.6667, 0.1107], ["Si", 0.0, 0.1667, 0.1107], ["C", 0.1667, 0.6667, 0.1246], ["C", 0.3333, 0.0, 0.1246], ["C", 0.1667, 0.1667, 0.1246], ["C", 0.3333, 0.5, 0.1246], ["C", 0.5, 0.8333, 0.1246], ["C", 0.5, 0.3333, 0.1246], ["C", 0.6667, 0.6667, 0.1246], ["C", 0.8333, 0.0, 0.1246], ["C", 0.6667, 0.1667, 0.1246], ["C", 0.8333, 0.5, 0.1246], ["C", 0.0, 0.8333, 0.1246], ["C", 0.0, 0.3333, 0.1246], ["Si", 0.1667, 0.6667, 0.1661], ["Si", 0.3333, 0.0, 0.1661], ["Si", 0.1667, 0.1667, 0.1661], ["Si", 0.3333, 0.5, 0.1661], ["Si", 0.5, 0.8333, 0.1661], ["Si", 0.5, 0.3333, 0.1661], ["Si", 0.6667, 0.6667, 0.1661], ["Si", 0.8333, 0.0, 0.1661], ["Si", 0.6667, 0.1667, 0.1661], ["Si", 0.8333, 0.5, 0.1661], ["Si", 0.0, 0.8333, 0.1661], ["Si", 0.0, 0.3333, 0.1661], ["C", 1.0, 0.5, 0.1798], ["C", 0.1667, 0.8333, 0.1798], ["C", 0.0, 0.0, 0.1798], ["C", 0.1667, 0.3333, 0.1798], ["C", 0.3333, 0.6667, 0.1798], ["C", 0.3333, 0.1667, 0.1798], ["C", 0.5, 0.5, 0.1798], ["C", 0.6667, 0.8333, 0.1798], ["C", 0.5, 1.0, 0.1798], ["C", 0.6667, 0.3333, 0.1798], ["C", 0.8333, 0.6667, 0.1798], ["C", 0.8333, 0.1667, 0.1798], ["Si", 1.0, 0.5, 0.2214], ["Si", 0.1667, 0.8333, 0.2214], ["Si", 0.0, 0.0, 0.2214], ["Si", 0.1667, 0.3333, 0.2214], ["Si", 0.3333, 0.6667, 0.2214], ["Si", 0.3333, 0.1667, 0.2214], ["Si", 0.5, 0.5, 0.2214], ["Si", 0.6667, 0.8333, 0.2214], ["Si", 0.5, 1.0, 0.2214], ["Si", 0.6667, 0.3333, 0.2214], ["Si", 0.8333, 0.6667, 0.2214], ["Si", 0.8333, 0.1667, 0.2214], ["C", 0.1667, 0.6667, 0.2353], ["C", 0.3333, 0.0, 0.2353], ["C", 0.1667, 0.1667, 0.2353], ["C", 0.3333, 0.5, 0.2353], ["C", 0.5, 0.8333, 0.2353], ["C", 0.5, 0.3333, 0.2353], ["C", 0.6667, 0.6667, 0.2353], ["C", 0.8333, 0.0, 0.2353], ["C", 0.6667, 0.1667, 0.2353], ["C", 0.8333, 0.5, 0.2353], ["C", 0.0, 0.8333, 0.2353], ["C", 0.0, 0.3333, 0.2353], ["H", 0.1667, 0.6667, 0.2588], ["H", 0.3333, 0.0, 0.2588], ["H", 0.1667, 0.1667, 0.2588], ["H", 0.3333, 0.5, 0.2588], ["H", 0.5, 0.8333, 0.2588], ["H", 0.5, 0.3333, 0.2588], ["H", 0.6667, 0.6667, 0.2588], ["H", 0.8333, 0.0, 0.2588], ["H", 0.6667, 0.1667, 0.2588], ["H", 0.8333, 0.5, 0.2588], ["H", 0.0, 0.8333, 0.2588], ["H", 0.0, 0.3333, 0.2588], ["Nb", 0.8266, 0.8097, 0.7444], ["O", 0.0197, 0.5023, 0.9642], ["O", 0.2551, 0.2302, 0.7395], ["O", 0.0909, 0.228, 0.6962], ["O", 0.7096, 0.0708, 0.8407], ["O", 0.4504, 0.0376, 0.8584], ["O", 0.298, 0.8206, 0.6843], ["O", 0.5597, 0.9336, 0.6958], ["O", 0.0133, 0.0065, 0.9641], ["O", 0.322, 0.5187, 0.9151], ["Nb", 0.2266, 0.8508, 0.7759], ["O", 0.9441, 0.0127, 0.7508], ["Nb", 0.867, 0.5129, 0.7111], ["O", 0.662, 0.0593, 0.7539], ["O", 0.8435, 0.2224, 0.9066], ["O", 0.2989, 0.0755, 0.7842], ["O", 0.8698, 0.7873, 0.9153], ["O", 0.5283, 0.5012, 0.9644], ["O", 0.6236, 0.4861, 0.9164], ["Nb", 0.3349, 0.0008, 0.6684], ["O", 0.3767, 0.7571, 0.8763], ["Ti", 0.6637, 0.9892, 0.6621], ["O", 0.5217, 0.0097, 0.9627], ["O", 0.171, 0.464, 0.8103], ["O", 0.8395, 0.6383, 0.7367], ["Nb", 0.5445, 0.8991, 0.7378], ["Nb", 0.2535, 0.3639, 0.8276], ["O", 0.9221, 0.4412, 0.7431], ["Nb", 0.9701, 0.2595, 0.6695], ["O", 0.6706, 0.3356, 0.966], ["Nb", 0.0567, 0.4484, 0.7736], ["O", 0.0693, 0.8786, 0.7638], ["O", 0.6655, 0.8063, 0.9627], ["O", 0.3217, 0.6703, 0.6379], ["O", 0.3521, 0.8836, 0.7452], ["O", 0.5906, 0.2282, 0.8108], ["O", 0.1321, 0.2001, 0.7985], ["O", 0.6573, 0.7953, 0.7317], ["O", 0.9907, 0.9812, 0.6391], ["Nb", 0.9694, 0.3466, 0.8789], ["O", 0.3163, 0.8928, 0.8129], ["O", 0.8146, 0.1672, 0.6369], ["Nb", 0.1785, 0.6361, 0.6667], ["O", 0.1791, 0.4301, 0.7482], ["Nb", 0.1781, 0.5053, 0.9414], ["Ti", 0.2433, 0.3656, 0.7136], ["O", 0.3591, 0.1996, 0.9636], ["O", 0.8962, 0.2875, 0.7924], ["O", 0.6623, 0.8494, 0.6392], ["O", 0.3499, 0.1645, 0.6392], ["O", 0.5652, 0.1992, 0.917], ["O", 0.7346, 0.7449, 0.7838], ["O", 0.3178, 0.661, 0.9641], ["O", 0.6034, 0.7151, 0.9022], ["Ti", 0.7616, 0.2331, 0.8213], ["O", 0.5606, 0.7815, 0.8376], ["O", 0.6838, 0.4452, 0.6932], ["O", 0.155, 0.831, 0.9636], ["O", 0.0114, 0.6648, 0.687], ["O", 0.1647, 0.835, 0.6382], ["O", 0.902, 0.3686, 0.6875], ["O", 0.4775, 0.758, 0.7744], ["Nb", 0.4008, 0.106, 0.8234], ["O", 0.8508, 0.6851, 0.6393], ["O", 0.172, 0.0005, 0.9121], ["O", 0.5006, 0.0007, 0.6392], ["O", 0.322, 0.2136, 0.8362], ["Nb", 0.9794, 0.8371, 0.6665], ["O", 0.8116, 0.1516, 0.9629], ["O", 0.1201, 0.3106, 0.6389], ["Nb", 0.5223, 0.3526, 0.6675], ["O", 0.1647, 0.3488, 0.9633], ["O", 0.4005, 0.3942, 0.6924], ["Nb", 0.1393, 0.0991, 0.7667], ["Nb", 0.69, 0.6796, 0.9346], ["O", 0.4689, 0.1642, 0.6879], ["O", 0.861, 0.3746, 0.8501], ["O", 0.8782, 0.8322, 0.6982], ["Nb", 0.0486, 0.8896, 0.9375], ["O", 0.8362, 0.6766, 0.9646], ["O", 0.1658, 0.979, 0.6844], ["O", 0.6095, 0.9716, 0.9021], ["O", 0.4308, 0.4905, 0.8034], ["Nb", 0.6649, 0.104, 0.9317], ["Ti", 0.4283, 0.6248, 0.8836], ["Nb", 0.5287, 0.3237, 0.9403], ["O", 0.026, 0.5122, 0.638], ["Nb", 0.554, 0.6923, 0.8017], ["O", 0.2011, 0.5122, 0.6905], ["Ti", 0.5352, 0.9292, 0.8627], ["O", 0.6487, 0.3315, 0.6385], ["O", 0.3775, 0.4766, 0.8585], ["O", 0.5034, 0.4781, 0.639], ["O", 0.1138, 0.6467, 0.7796], ["O", 0.0751, 0.5019, 0.9045], ["O", 0.0895, 0.2953, 0.8595], ["O", 0.831, 0.0752, 0.6836]]}, "definitions": "The barrier for holes is the channel's valence edge less the insulator's, and that for electrons is the insulator's conduction edge less the channel's. By our own rule, the glass's valence edge passes over one filled level for every 20 anions, which in oxides usually puts it 0.2 to 0.7 eV under the highest, and with nitrogen can put it further. Its conduction edge passes over up to as many empty levels that are spread over fewer than ten atoms.", "run_times": ["r²SCAN and HSE06 on the channel's crystal (8 atoms): 8 s on 16 vCPUs (Intel Xeon).", "melt, quench and vibrations of the glass with PET-MAD, 6 runs (102 atoms): 1,759 to 2,333 s each on 4 vCPUs (AMD EPYC).", "r²SCAN relaxation of the glass in the DFT code, 6 runs (102 atoms): 398 to 823 s each on 16 vCPUs (AMD EPYC).", "levels of the glass in the DFT code, once with HSE06 and twice with dielectric-dependent PBE0, 6 runs (102 atoms): 441 to 710 s each on 16 vCPUs (AMD EPYC).", "melt and quench of the insulator on the channel with PET-MAD, 10 runs (265 atoms): 672 to 1,537 s each on 16 vCPUs (AMD EPYC, Intel Xeon).", "r²SCAN relaxation of the stack in the DFT code, 10 runs (361 atoms): 306 to 765 s each on 16 vCPUs (Intel Xeon)."]}